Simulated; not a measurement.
{"formula": "Y5Sn2Si2", "space_group": "Cmce", "property": "relaxed structure and formation energy", "method": {"name": "r²SCAN", "program": "dft", "known_error": "On alloys and other crystals with few anions or none in our tests, it missed measured formation enthalpies by 0.05 eV per atom and volumes by 1.5% on average. Its competing phases and elements may have used any of our builds. Put on one zero, their energies agreed within 0.13 meV per atom in nine of ten, but about one magnetic run in fifty ended in another state."}, "notes": ["A learned potential took the relaxation's first steps, and DFT finished it. No distortion of lower symmetry was looked for, except any that an order of spins or orbitals brings, so the crystal may be unstable against one.", "The values with spin–orbit coupling rest on a further run, with no atom moved. All the others leave it out.", "The hull is built from a list of measured and predicted phases of these elements, in the same method. Most of those were relaxed by a learned potential and then loosely by DFT, which in a few left the potential's cell as it was.", "In our tests the cohesive energies of 22 transition metals missed by 0.4 eV per atom on average, and a compound carries its elements' errors in proportion.", "The states at the Fermi level are averaged over about 0.1 eV.", "A label such as Y1 counts that element's sites, in the structure's order.", "The formation energy is relative to hcp Y (ferromagnetic in r²SCAN, unlike the real metal; the moments lower that metal by about 40 meV per Y atom), grey Sn and diamond Si.", "Our list of phases has no other structure of this formula, so none was compared.", "r²SCAN puts grey tin, the reference for Sn, about 0.1 eV per atom too far below white tin, the metal (against the real difference in Mehl et al., arXiv:2010.07168). So a metal's formation energy can be about 0.1 eV too high for each Sn atom, as our fit to measured intermetallics also finds, with a wide scatter. That changes its energy above the hull only where elemental Sn is a competing phase."], "structure": {"cell": {"a": 15.234, "b": 7.865, "c": 7.833}, "sites": [["Y", "4a", 0, 0, 0], ["Y", "16g", 0.1289, 0.1723, 0.3286], ["Sn", "8d", 0.2096, 0, 0], ["Si", "8f", 0, 0.1244, 0.6245]], "relaxed_in": "r²SCAN", "before_relaxation": {"source": "a calculated one from the Alexandria database", "space_group": "Cmce", "cell": {"a": 15.26, "b": 7.846, "c": 7.812}, "sites": [["Y", "4a", 0, 0, 0], ["Y", "16g", 0.1281, 0.175, 0.3264], ["Sn", "8d", 0.212, 0, 0], ["Si", "8f", 0, 0.1216, 0.6223]]}}, "values": {"formation_energy_eV_per_atom": -0.853, "energy_above_hull_meV_per_atom": 33, "cohesive_energy_eV_per_atom": 4.9, "band_gap_eV": 0.0, "states_at_fermi_level_per_eV_per_atom": 0.38, "unenhanced_sommerfeld_coefficient_mJ_per_K2_per_mol_of_atoms": 0.89, "density_g_per_cm3": 5.22, "volume_Å3_per_atom": 26.07, "magnetic_order": "none", "formation_energy_with_spin_orbit_eV_per_atom": -0.855, "band_gap_with_spin_orbit_eV": 0.0, "states_at_fermi_level_with_spin_orbit_per_eV_per_atom": 0.38, "dimensions_of_bonding": 3, "is_polar": false, "nearest_neighbours_Å": {"Si–Si": 2.76, "Y–Si": 3.0, "Y–Sn": 3.11}, "neighbours": {"Y1": "4 Si (2 at 3.10 and 2 at 3.11 Å), 2 Sn at 3.19 Å and 8 Y at 3.51 Å", "Y2": "3 Si (1 at 3.00, 1 at 3.06 and 1 at 3.07 Å), 3 Sn (1 at 3.11 and 2 at 3.16 Å) and 2 Y at 3.51 Å", "Sn": "7 Y (2 at 3.11, 4 at 3.16 and 1 at 3.19 Å)", "Si": "1 Si at 2.76 Å and 8 Y at 3.00 to 3.11 Å"}, "lowest_mixture_of_other_formulas": [{"formula": "YSi", "space_group": "Cmcm", "share_of_atoms": 0.444, "formation_energy_eV_per_atom": -0.9, "structure_is_from": "the Materials Project"}, {"formula": "Y5Sn3", "space_group": "P6_3/mcm", "share_of_atoms": 0.296, "formation_energy_eV_per_atom": -0.866, "structure_is_from": "the Materials Project"}, {"formula": "Y4Sn3", "space_group": "I-43d", "share_of_atoms": 0.259, "formation_energy_eV_per_atom": -0.887, "structure_is_by_analogy": true}], "energy_above_that_mixture_meV_per_atom": 33}, "notes_on_the_results": {"notes": ["No lower state came from starting with parallel spins. The first, coarse run had moments, which died in the relaxation."]}, "run_times": {"relaxation_and_ground_state": ["The learned potential PET-MAD, first guess at the structure, which DFT may not use (18 atoms): 12 s on 4 vCPUs (AMD EPYC).", "r²SCAN single point, 2 runs (18 atoms): 16 s (90 k-points, light settings) and 26 s (3×3×3 k-mesh, spin-polarised) on 4 vCPUs (AMD EPYC).", "r²SCAN single point, 3 runs (18 atoms): from 12 s (200 k-points) to 19 s (90 k-points, spin-polarised, light settings) on 16 vCPUs (AMD EPYC), summing to 48 s.", "r²SCAN relaxation, 2 runs (18 atoms, 90 k-points, spin-polarised, 6 steps): 29 to 35 s each on 16 vCPUs (AMD EPYC).", "r²SCAN single point with band energies (18 atoms, 90 k-points, bands at 95 k-points): 19 s on 16 vCPUs (AMD EPYC).", "r²SCAN single point with density of states (18 atoms, 36 k-points, 288-point k-mesh for the density of states): 15 s on 16 vCPUs (AMD EPYC).", "r²SCAN+SOC single point with density of states (18 atoms, 36 k-points, 288-point k-mesh for the density of states): 39 s on 16 vCPUs (AMD EPYC).", "Together these used 53 vCPU-minutes."]}}